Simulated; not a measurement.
{"formula": "LiSr2IO6", "space_group": "C2/m", "property": "orbital make-up of the electronic states", "method": {"name": "r²SCAN, with Löwdin's projections of the states", "program": "our DFT code", "known_error": "In our tests on 61 crystals, our DFT code and VASP agreed within 0.05 eV on a centre and 1 point on a share nine times in ten, but another choice of orbitals often changes a share by 10 to 60% of itself, and typically moves a centre by 0.1 eV, or by 0.3 for an early metal's d and 0.7 for a metal's p."}, "notes": ["Our DFT code projects the states on free atoms' orbitals, made orthogonal by Löwdin's method, and our own script averages over energy, so counts and shares are approximate.", "A shell's centre is the mean energy of the middle 80% of its filled states, over all its element's atoms, and its marks are the means around their 10% and 90% points. Its count includes its share of the bonds, so a formally empty shell has one too.", "What a shell has below the lowest energy that is counted, as in the 2s bands of N, O and F, is left out, so its count can be short.", "Energies are from the valence-band top, and states are counted down to −12 eV. A shell may have gaps between its marks, so its centre is a mean and needn't be a level. Weight in a distant band can pull a mark far out, and the centre too.", "The shares of the highest filled and the lowest empty state are means over any states that are degenerate with them. Those within 0.3 eV can differ, since a flatter band nearby can outweigh that state.", "The empty d shell of Sr is projected on for the shares, and not for the counts.", "The d shell of Sr is wide enough to take in part of the neighbours' states, so its weight in the filled states can be too high.", "These states are calculated without spin–orbit coupling, which would split I 5p.", "The remaining notes are on the crystal's structure and ground state.", "The gap in r²SCAN is typically 20 to 30% too narrow, by our tests."], "caution": "Some of these results are doubtful; see the notes after them.", "structure": {"cell": {"a": 9.686, "b": 5.587, "c": 5.635, "beta": 125.46}, "sites": [["Li", "2a", 0, 0, 0], ["Sr", "4i", 0.2503, 0, 0.7492], ["I", "2d", 0, 0.5, 0.5], ["O", "4i", 0.2644, 0, 0.2213], ["O", "8j", 0.0224, 0.2632, 0.2884]], "relaxed_in": "r²SCAN", "starting_structure": "a calculated one from the Open Quantum Materials Database"}, "values": {"filled_shells": {"I 5p": {"electrons_per_atom": 1.4, "centre_eV": -5.83, "lower_mark_eV": -6.2, "upper_mark_eV": -5.4}, "O 2p": {"electrons_per_atom": 5.1, "centre_eV": -2.07, "lower_mark_eV": -5.3, "upper_mark_eV": -0.4}}, "shares_within_0.3_eV_of_the_valence_band_top_percent": {"O 2p": 97, "Sr 4d": 2, "the rest": 1}, "shares_within_0.3_eV_of_the_conduction_band_bottom_percent": {"O 2p": 50, "the rest": 50}, "shares_of_the_highest_filled_state_percent": {"O 2p": 99, "Sr 4d": 1, "the rest": 1}, "shares_of_the_lowest_empty_state_percent": {"O 2p": 46, "the rest": 54}}, "ground_state": {"method": "r²SCAN", "program": "our DFT code", "energy_above_hull_meV_per_atom": 0, "magnetic_order": "none"}, "notes_on_the_results": {"notes": ["The rest of the states lies in shells that aren't named, such as most elements' outer s, or in no orbital, as between the atoms. At the conduction-band bottom it is so large that the named shells are a poor description. Most metals' empty p shells aren't projected on, so their neighbours' counts and shares take in part of that weight."]}, "run_times": {"this_property": ["Our DFT code, r²SCAN single point with density of states, 2 runs (10 atoms, 6×6×6 k-mesh, 12×12×12 k-mesh for the density of states): 24 to 33 s each on 16 vCPUs (Intel Xeon).", "Of these, the runs added for the analysis of the shells (methods run: r²SCAN) used 6.4 vCPU-minutes.", "Of these, the runs added for the analysis of the band edges (methods run: r²SCAN) used 8.8 vCPU-minutes.", "A calculation may also rest on runs that weren't added for it."]}}